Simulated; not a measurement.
{"property": "hyperfine couplings of a paramagnetic defect, as ESR and ENDOR would see them", "host": "α-Al₂O₃", "formula": "Al2O3", "defect": "P on a site of O", "symbol": "P_O", "charge": 0, "spin_S": "1/2", "method": "Every coupling is calculated by DFT, and not measured, in the plane-wave PAW program VASP 6.6.1 (a patched build), with the tensors as in Szász, Hornos, Marsman and Gali (Phys. Rev. B 88, 075202). Each is under its method's name: the screened hybrid HSE06; DD-PBE0, an unscreened hybrid with a share of 1/ε∞ = 0.322 of exact exchange (with ε∞ from r²SCAN in our DFT code); the meta-GGA r²SCAN; or the GGA PBEsol. With less exact exchange a trapped carrier tends to spread further. The cell has 190 sites, on r²SCAN's lattice from our DFT code, with the Γ point alone, a cutoff of 400 eV and the PAW files Al_GW, O and P_GW. The starting structure and the spin came from an earlier search over sites, shapes and spins, in r²SCAN and HSE06 in our DFT code. HSE06 relaxed it at that spin, aiming at forces under 0.05 eV/Å. Each method was then made self-consistent at that one structure and spin, from HSE06's orbitals. The contact term includes VASP's perturbative term for the core's polarisation at O, which VASP finds with a GGA's potential in every method. It leaves out the frozen core's polarisation at Al and P. The calculation is scalar-relativistic, with no spin–orbit coupling, and so has no g shift and no orbital term. It has no vibrations either. Nuclear spins, moments and abundances are from EasySpin's table, after Stone (IAEA INDC(NDS)-0658 and 0650).", "lab_check": "For nuclei other than transition-metal guests' own, the method passed its check against 73 measured couplings of 45 centres: HSE06's median error in a coupling's size was 7%, with 65 within 30%. DD-PBE0's was 7%, r²SCAN's 10% and PBEsol's 19%. HSE06's median error in 16 measured quadrupole couplings' sizes was 8%, and 58 of 71 centres had the point group of their source's model. Signs weren't checked, and many of the measured values were read from abstracts or from others' tables. Another 8 measured centres have no finished calculation.", "known_error": "In tests in HSE06 on a few centres, the largest coupling of the atom with the most spin changed by up to 7% in a cell twice as large (5 centres, in SiC, AlN, Si₃N₄ and HfO₂), by up to 3% with a higher cutoff and finer grids (9 centres), and by under 1% when relaxed further (10). In the first two of those tests, weaker couplings changed by up to 11% and 6%. All of those were at the Γ point. For five more centres in smaller cells of InGaZnO₄, In₂O₃ and ZnO, three of them at a mean-value point, the higher cutoff and finer grids changed none by over 4%. In narrower gaps the spin reaches further, and the errors are larger: for Se⁺ in Si, in PBEsol, 512 sites on a mesh changed the nearest Si's coupling by about 20%, and a weaker one by over a factor of two. Each PAW file was tested on a few small radicals or free ions, against all-electron X2C in PySCF in the same functional, with the coupling's operator by our own code. Each isotope below has VASP's error in a for the worst test with s-like spin, and for the worst with pure p or d spin, whose a comes from polarisation alone, where there was such a test. Those errors are percentages of the all-electron HSE06 value, and a positive one lies on the side away from zero. With p or d spin, much of r²SCAN's and PBEsol's difference from HSE06 in a is this error in the core's treatment, so b and the atoms' spins compare the functionals more fairly. The field gradients weren't tested in that way. Quadrupole couplings of B, Zn, Ga, Ge and In may be somewhat off. Searching 47 defects again, with three times the random moves, found a state that was over 0.1 eV lower at 5 of their 154 stable charges (3%), all in oxides.", "definitions": "Couplings are for H = S·A·I, with the state's whole spin S, and include the sign of the isotope's magnetic moment. The isotropic part a is the contact term. The axial part b is half of the dipolar principal value of largest size, so an axial tensor has a + 2b along its axis and a − b across it. At g = 2, 28.0 MHz splits a line by 1 mT. Vzz is the electric field gradient's principal value of largest size, and η is |Vxx − Vyy|/|Vzz|. In the methods other than HSE06, b and Vzz are from the principal values whose axes lie nearest to HSE06's. An atom's spin is the net spin, in electrons, of all the space that is nearer to it than to any other atom, so a vacancy's is shared among its neighbours. The parts by angular momentum are those within its PAW sphere, which misses much of a diffuse orbital and can take in some of a neighbour's. Places are in Å from the defect's middle. They and the axes are in the Cartesian frame of the primitive cell below. A small v is a vacancy.", "notes": ["The quadrupole coupling of Al may be somewhat too small, through its PAW file."], "structure_in_HSE06": {"in_words": "One P lies on a 4-fold site of O, with 4 Al at 2.12 to 2.24 Å and 2 O at 2.73 Å.", "atoms_as_element_x_y_z_spin": ["P 0.00 0.00 0.00 0.64", "Al -1.88 0.00 0.96 0.00", "Al 0.94 -1.63 -0.97 0.00", "Al 0.77 1.56 1.41 0.04", "Al 0.97 1.44 -1.41 0.04"]}, "spin_on_all_atoms_by_element": {"HSE06": {"Al": 0.1, "O": 0.26, "P": 0.64}, "DD-PBE0": {"Al": 0.1, "O": 0.25, "P": 0.64}, "r²SCAN": {"Al": 0.1, "O": 0.27, "P": 0.63}, "PBEsol": {"Al": 0.11, "O": 0.3, "P": 0.59}}, "isotopes": {"³¹P": {"I": "1/2", "γ/2π_MHz/T": 17.251, "natural_abundance_percent": 100.0, "tests_on_radicals": {"with s-like spin": {"all_electron_a_in_HSE06_MHz": 1159, "VASP's_error_percent": {"HSE06": 2, "r²SCAN": -4, "PBEsol": 3}}, "with pure p spin": {"all_electron_a_in_HSE06_MHz": 131, "VASP's_error_percent": {"HSE06": 14, "r²SCAN": -21, "PBEsol": 31}}, "VASP's_error_in_b_in_HSE06_percent": -1}}, "²⁷Al": {"I": "5/2", "γ/2π_MHz/T": 11.103, "Q_barn": 0.1466, "natural_abundance_percent": 100.0, "tests_on_radicals": {"with s-like spin": {"all_electron_a_in_HSE06_MHz": 640, "VASP's_error_percent": {"HSE06": -1, "r²SCAN": -5, "PBEsol": 0}}, "with pure p spin": {"all_electron_a_in_HSE06_MHz": -118, "VASP's_error_percent": {"HSE06": 4, "r²SCAN": 11, "PBEsol": -4}}, "VASP's_error_in_b_in_HSE06_percent": 0}}, "¹⁷O": {"I": "5/2", "γ/2π_MHz/T": -5.774, "Q_barn": -0.0256, "natural_abundance_percent": 0.038, "tests_on_radicals": {"with s-like spin": {"all_electron_a_in_HSE06_MHz": -275, "VASP's_error_percent": {"HSE06": 3, "r²SCAN": 15, "PBEsol": 6}}, "with pure p spin": {"all_electron_a_in_HSE06_MHz": -58.8, "VASP's_error_percent": {"HSE06": 5, "r²SCAN": 69, "PBEsol": 19}}, "VASP's_error_in_b_in_HSE06_percent": 2}}}, "about_the_shells": "No symmetry was imposed on the runs. The approximate point group has those of the crystal's operations that keep the nearby atoms within 0.07 Å (0.2 Å in a flexible network, if its bonds match), and the main spins and their couplings within 15%, in HSE06 or on a mesh if one was run. Spins and tensors are averaged over it, since the supercell and its k-point often have less symmetry than the defect. Where they split like nuclei by more than that, the group found is too low. A shell is the nuclei of one element that lie about as far from the defect's middle and whose principal values match within about 5% of the largest, by symmetry or by chance. Its values are their mean, and its place, neighbours and axis are those of one of them. Only the defect's own atoms, those with the most spin and the most strongly coupled are given, and none that lies nearly as close to the defect's image in the next cell. The values are for one frozen structure, whose spin can be gathered on fewer atoms than ESR finds. A real centre that hops or tunnels between like distortions shows their average, and one on another of the host's sites may differ.", "approximate_point_group": "C2", "shells": [{"nucleus": "³¹P", "count": 1, "role": "the defect's own and the one with the most spin in HSE06", "place_Å": "0.00 0.00 0.00", "neighbours": "4 Al at 2.12 to 2.24 Å", "spin_on_each_atom": {"HSE06": 0.636, "DD-PBE0": 0.644, "r²SCAN": 0.634, "PBEsol": 0.593}, "spin_in_its_sphere_in_HSE06": {"s": 0.012, "p": 0.399, "d": 0.004}, "isotropic_a_MHz": {"HSE06": 102, "DD-PBE0": 102, "r²SCAN": 178, "PBEsol": 116}, "axial_b_MHz": {"HSE06": 269, "DD-PBE0": 272, "r²SCAN": 267, "PBEsol": 253}, "principal_values_in_HSE06_MHz": [640, -169, -167], "axis_of_b_in_HSE06": "0.50 -0.29 0.82"}, {"nucleus": "²⁷Al", "count": 2, "place_Å": "0.97 1.44 -1.41", "from_the_nearest_atom_with_the_most_spin_Å": 2.24, "neighbours": "5 O at 1.79 to 2.14 Å and 1 P at 2.24 Å", "spin_on_each_atom": {"HSE06": 0.043, "DD-PBE0": 0.043, "r²SCAN": 0.04, "PBEsol": 0.041}, "spin_in_its_sphere_in_HSE06": {"s": 0.006, "p": 0.011, "d": 0.006}, "isotropic_a_MHz": {"HSE06": 58.4, "DD-PBE0": 59.3, "r²SCAN": 54.9, "PBEsol": 58.6}, "axial_b_MHz": {"HSE06": 6.41, "DD-PBE0": 6.53, "r²SCAN": 6.14, "PBEsol": 5.91}, "principal_values_in_HSE06_MHz": [71.2, 52.1, 51.9], "axis_of_b_in_HSE06": "0.54 0.62 -0.57", "quadrupole_coupling_eQVzz/h_MHz": {"HSE06": -12.0, "DD-PBE0": -12.1, "r²SCAN": -11.8, "PBEsol": -11.8}, "η_in_HSE06": 0.3}, {"nucleus": "¹⁷O", "count": 2, "place_Å": "-0.79 1.53 -2.15", "from_the_nearest_atom_with_the_most_spin_Å": 2.76, "neighbours": "4 Al at 1.87 to 1.98 Å", "spin_on_each_atom": {"HSE06": 0.065, "DD-PBE0": 0.064, "r²SCAN": 0.067, "PBEsol": 0.069}, "spin_in_its_sphere_in_HSE06": {"s": 0.005, "p": 0.043}, "isotropic_a_MHz": {"HSE06": -45.0, "DD-PBE0": -46.2, "r²SCAN": -47.9, "PBEsol": -40.7}, "core's_part_of_a_in_HSE06_MHz": 6.77, "axial_b_MHz": {"HSE06": -9.0, "DD-PBE0": -8.9, "r²SCAN": -9.43, "PBEsol": -9.46}, "principal_values_in_HSE06_MHz": [-63.0, -36.0, -35.9], "axis_of_b_in_HSE06": "0.28 -0.59 0.76", "quadrupole_coupling_eQVzz/h_MHz": {"HSE06": 2.08, "DD-PBE0": 2.09, "r²SCAN": 1.98, "PBEsol": 1.93}, "η_in_HSE06": 0.52}, {"nucleus": "²⁷Al", "count": 2, "place_Å": "0.94 -1.63 -0.97", "from_the_nearest_atom_with_the_most_spin_Å": 2.12, "neighbours": "5 O at 1.78 to 2.12 Å and 1 P at 2.12 Å", "spin_on_each_atom": {"HSE06": 0.004, "DD-PBE0": 0.004, "r²SCAN": 0.002, "PBEsol": 0.006}, "spin_in_its_sphere_in_HSE06": {"s": -0.002, "p": -0.003, "d": 0.001}, "isotropic_a_MHz": {"HSE06": -22.7, "DD-PBE0": -23.4, "r²SCAN": -24.5, "PBEsol": -18.3}, "axial_b_MHz": {"HSE06": 1.06, "DD-PBE0": 1.11, "r²SCAN": 0.96, "PBEsol": 0.86}, "principal_values_in_HSE06_MHz": [-24.2, -23.2, -20.6], "axis_of_b_in_HSE06": "-0.02 0.32 0.95", "quadrupole_coupling_eQVzz/h_MHz": {"HSE06": -17.9, "DD-PBE0": -18.1, "r²SCAN": -17.7, "PBEsol": -17.3}, "η_in_HSE06": 0.28}, {"nucleus": "¹⁷O", "count": 2, "place_Å": "-0.63 -1.42 -2.25", "from_the_nearest_atom_with_the_most_spin_Å": 2.73, "neighbours": "4 Al at 1.86 to 2.03 Å", "spin_on_each_atom": {"HSE06": 0.025, "DD-PBE0": 0.024, "r²SCAN": 0.026, "PBEsol": 0.029}, "spin_in_its_sphere_in_HSE06": {"s": 0.001, "p": 0.017}, "isotropic_a_MHz": {"HSE06": -9.11, "DD-PBE0": -9.37, "r²SCAN": -10.3, "PBEsol": -8.1}, "core's_part_of_a_in_HSE06_MHz": 2.81, "axial_b_MHz": {"HSE06": -3.86, "DD-PBE0": -3.75, "r²SCAN": -4.3, "PBEsol": -4.44}, "principal_values_in_HSE06_MHz": [-16.8, -5.35, -5.15], "axis_of_b_in_HSE06": "0.09 0.69 0.72", "quadrupole_coupling_eQVzz/h_MHz": {"HSE06": 3.28, "DD-PBE0": 3.31, "r²SCAN": 3.16, "PBEsol": 3.01}, "η_in_HSE06": 0.22}, {"nucleus": "²⁷Al", "count": 2, "place_Å": "3.19 0.05 3.47", "from_the_nearest_atom_with_the_most_spin_Å": 4.71, "neighbours": "6 O at 1.86 to 1.97 Å", "spin_on_each_atom": {"HSE06": 0.005, "DD-PBE0": 0.005, "r²SCAN": 0.005, "PBEsol": 0.006}, "spin_in_its_sphere_in_HSE06": {"s": 0.001, "p": 0.002, "d": 0.001}, "isotropic_a_MHz": {"HSE06": 10.9, "DD-PBE0": 10.3, "r²SCAN": 12.2, "PBEsol": 14.1}, "axial_b_MHz": {"HSE06": 1.29, "DD-PBE0": 1.25, "r²SCAN": 1.37, "PBEsol": 1.46}, "principal_values_in_HSE06_MHz": [13.5, 9.65, 9.62], "axis_of_b_in_HSE06": "0.75 -0.01 0.66", "quadrupole_coupling_eQVzz/h_MHz": {"HSE06": 1.97, "DD-PBE0": 1.99, "r²SCAN": 1.86, "PBEsol": 1.86}, "η_in_HSE06": 0.27}, {"nucleus": "¹⁷O", "count": 2, "place_Å": "-2.56 1.45 0.04", "from_the_nearest_atom_with_the_most_spin_Å": 2.95, "neighbours": "4 Al at 1.85 to 1.95 Å", "spin_on_each_atom": {"HSE06": 0.015, "DD-PBE0": 0.015, "r²SCAN": 0.016, "PBEsol": 0.017}, "spin_in_its_sphere_in_HSE06": {"s": 0.001, "p": 0.01}, "isotropic_a_MHz": {"HSE06": -7.78, "DD-PBE0": -8.03, "r²SCAN": -8.37, "PBEsol": -6.74}, "core's_part_of_a_in_HSE06_MHz": 1.62, "axial_b_MHz": {"HSE06": -2.35, "DD-PBE0": -2.31, "r²SCAN": -2.57, "PBEsol": -2.51}, "principal_values_in_HSE06_MHz": [-12.5, -5.44, -5.41], "axis_of_b_in_HSE06": "0.81 -0.57 -0.15", "quadrupole_coupling_eQVzz/h_MHz": {"HSE06": -2.47, "DD-PBE0": -2.48, "r²SCAN": -2.41, "PBEsol": -2.33}, "η_in_HSE06": 0.87}, {"nucleus": "¹⁷O", "count": 2, "place_Å": "1.61 -0.10 -2.28", "from_the_nearest_atom_with_the_most_spin_Å": 2.79, "neighbours": "4 Al at 1.81 to 2.12 Å", "spin_on_each_atom": {"HSE06": 0.01, "DD-PBE0": 0.009, "r²SCAN": 0.01, "PBEsol": 0.011}, "spin_in_its_sphere_in_HSE06": {"s": 0.001, "p": 0.007}, "isotropic_a_MHz": {"HSE06": -6.23, "DD-PBE0": -6.4, "r²SCAN": -5.98, "PBEsol": -5.59}, "core's_part_of_a_in_HSE06_MHz": 1.07, "axial_b_MHz": {"HSE06": -1.91, "DD-PBE0": -1.88, "r²SCAN": -2.0, "PBEsol": -1.98}, "principal_values_in_HSE06_MHz": [-10.0, -4.46, -4.19], "axis_of_b_in_HSE06": "0.69 -0.32 -0.65", "quadrupole_coupling_eQVzz/h_MHz": {"HSE06": 2.25, "DD-PBE0": 2.26, "r²SCAN": 2.14, "PBEsol": 2.09}, "η_in_HSE06": 0.74}], "agreement_between_methods": {"about": "Each is against HSE06. The overlap is 1 − Σ|s − s′|/Σ(|s| + |s′|) over all atoms, and is 1 where their spins are the same. The counts and the mean are over the shells above that have a principal value of 5 MHz or more in HSE06, and the mean is of the changes' sizes, in the principal value whose axis lies nearest to that of HSE06's largest.", "DD-PBE0": {"overlap_of_the_atoms'_spins": 0.99, "shells_with_the_same_sign_of_a": "8 of 8", "same_strongest_shell": true, "mean_change_in_the_largest_principal_value_percent": 2}, "r²SCAN": {"overlap_of_the_atoms'_spins": 0.99, "shells_with_the_same_sign_of_a": "8 of 8", "same_strongest_shell": true, "mean_change_in_the_largest_principal_value_percent": 8}, "PBEsol": {"overlap_of_the_atoms'_spins": 0.95, "shells_with_the_same_sign_of_a": "8 of 8", "same_strongest_shell": true, "mean_change_in_the_largest_principal_value_percent": 8}}, "host_crystal": {"space_group": "R-3c", "primitive_cell_Å": ["-4.7596 0.0000 0.0000", "2.3798 -4.1219 0.0000", "-2.3798 1.3740 4.3321"], "supercell_matrix": [[-2, -3, -1], [0, 2, -1], [3, 0, -1]], "nearest_image_Å": 12.7}, "run_times": ["a rough start in PBEsol or PBEsol+U, an HSE06 relaxation, and the couplings in HSE06 and then in the three other methods, in VASP (190 atoms): 2,720 s on 16 vCPUs (AMD EPYC)."]}